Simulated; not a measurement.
{"formula": "CaMgRhIn3", "space_group": "Pmma", "property": "core-level shift in X-ray photoemission", "of": {"line": "In 3d", "reference": "indium, in space group 139"}, "method": {"name": "r²SCAN without spin–orbit coupling, with a core electron lifted to the Fermi level on one atom in a supercell of 48 atoms, and the valence electrons relaxed (ΔSCF). Our own script subtracts the reference crystal's result", "program": "VASP 6.6.1", "known_error": "In our tests on 43 lines of metals it missed the measured shifts by 0.3 eV on average, and Pd's and Pt's in intermetallics were about 0.6 too high."}, "notes": ["The sites of In are numbered as the structure lists them, and a value without a site is the mean over its atoms.", "A positive shift is a higher binding energy than the reference's. The initial-state part is from the level's depth in the ground state, and the screening part is positive where the hole is screened less well than in the reference. Satellites, vibrations and surfaces are left out.", "The level's depth is from the crystal's own cell, and the screening part from two runs of the supercell with the same settings, with the hole and without. There the hole's atom is a species of its own, and the others may have softer PAW files.", "The reference was calculated at its measured structure."], "structure": {"cell": {"a": 8.848, "b": 4.008, "c": 7.545}, "sites": [["Ca", "2e", 0.25, 0, 0.4039], ["Mg", "2a", 0, 0, 0], ["Rh", "2e", 0.25, 0, 0.8075], ["In", "2f", 0.25, 0.5, 0.0619], ["In", "4j", 0.0575, 0.5, 0.6917]], "relaxed_in": "r²SCAN", "starting_structure": "a guess, made by putting other elements into another crystal's structure, and relaxing or resizing it with learned potentials"}, "values": {"binding_energy_from_the_fermi_level_eV": 443.47, "binding_energy_shift_eV": -0.43, "initial_state_part_eV": -0.4, "screening_part_eV": -0.03, "binding_energy_from_the_fermi_level_by_site_eV": {"In1": 443.48, "In2": 443.47}, "binding_energy_shift_by_site_eV": {"In1": -0.42, "In2": -0.43}, "initial_state_part_by_site_eV": {"In1": -0.37, "In2": -0.42}, "screening_part_by_site_eV": {"In1": -0.05, "In2": -0.02}, "counted_from": "the Fermi level", "reference_counted_from": "the Fermi level"}, "ground_state": {"method": "r²SCAN", "program": "our DFT code", "energy_above_hull_meV_per_atom": 5, "magnetic_order": "none"}, "run_times": {"this_property": ["VASP, r²SCAN ground state with its core levels, 2 runs: 42 s (1 atom, 20×20×20 k-mesh) and 5.6 min (12 atoms, 360 k-points) on 16 vCPUs (AMD EPYC).", "VASP, r²SCAN ΔSCF core-level binding energy from a ground state and a core-hole run, 3 runs: from 4.8 min (27 atoms, 75 k-points) to 11 min (48 atoms, 3×3×3 k-mesh) on 16 vCPUs (AMD EPYC), summing to 25 min.", "Together these used 8.5 vCPU-hours.", "Its runs, timed or not, include those on its reference."]}}